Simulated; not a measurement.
{"formula": "Sr2PdZrO6", "space_group": "P2_1/c", "property": "Seebeck coefficient against doping and temperature", "of": {"carriers": "holes"}, "method": {"name": "Boltzmann equation at a constant relaxation time, on HSE06's bands with spin–orbit coupling, as our own script fitted them to its levels and r²SCAN's", "program": "The DFT code and BoltzTraP2 26.3.1", "known_error": "In our only tests with gaps over 1 eV in r²SCAN, on three oxides and TiCoSb, whose gaps reach 2.2 eV, it fell short of all 14 measured coefficients, typically by a third. Our checks add no k-points between the lines that a note describes, so a value can occasionally be off by several times what they show, above all where many bands cross near an edge, as in a supercell."}, "notes": ["Each mass is that of one parabolic band with as many holes and the same conductivity or Seebeck coefficient.", "The values without an axis are for grains of all orientations side by side. In so low a symmetry the axes are the conductivity's principal ones, which are found anew at each doping and temperature.", "While one sign of carrier conducts, the coefficient depends on how the relaxation time changes with energy, and not on its length. The second set of values has scattering in proportion to the density of states, which in doped crystals missed measurements by more, nearly always falling short, and sometimes had the wrong sign.", "Doping only moves the Fermi level in the static crystal's bands, which is crude at 10²¹ per cm³. Phonon drag and polarons are left out, and whether the crystal can be so doped or so heated isn't calculated.", "The remaining notes are on the crystal's structure and ground state.", "In our tests on compounds of Rh, Ir, Pd, Pt or Au with oxygen or a halogen, the gap in r²SCAN was typically 30 to 50% narrower than HSE06's, which may itself be too wide."], "caution": "Some of these results are doubtful; see the notes after them.", "values": {"net_doping_per_cm3": [1e+18, 1e+19, 1e+20, 1e+21], "seebeck_coefficient_microvolt_per_K": {"300 K": [745, 547, 352, 179], "600 K": [838, 640, 442, 247], "900 K": [873, 675, 477, 279]}, "seebeck_coefficient_with_scattering_by_density_of_states_microvolt_per_K": {"300 K": [653, 455, 263, 121], "600 K": [783, 585, 388, 207], "900 K": [836, 638, 440, 246]}, "seebeck_coefficient_by_axis_microvolt_per_K": {"best conducting": {"300 K": [751, 553, 358, 180], "600 K": [835, 636, 438, 242], "900 K": [868, 670, 471, 273]}, "second": {"300 K": [740, 542, 348, 175], "600 K": [843, 644, 446, 252], "900 K": [877, 679, 481, 283]}, "third": {"300 K": [744, 546, 352, 181], "600 K": [837, 639, 441, 247], "900 K": [875, 677, 479, 281]}}, "conductivity_over_relaxation_time_1e18_per_ohm_m_s": {"300 K": [0.0068, 0.068, 0.68, 6.5], "600 K": [0.0064, 0.064, 0.64, 6.3], "900 K": [0.006, 0.06, 0.6, 5.9]}, "conductivity_over_relaxation_time_by_axis_1e18_per_ohm_m_s": {"best conducting": {"300 K": [0.0073, 0.073, 0.73, 7.2], "600 K": [0.007, 0.07, 0.7, 6.9], "900 K": [0.0064, 0.064, 0.64, 6.3]}, "second": {"300 K": [0.0066, 0.066, 0.66, 6.2], "600 K": [0.0062, 0.062, 0.62, 6.1], "900 K": [0.0059, 0.059, 0.59, 5.8]}, "third": {"300 K": [0.0064, 0.064, 0.64, 6.1], "600 K": [0.0061, 0.061, 0.61, 6.0], "900 K": [0.0057, 0.057, 0.57, 5.6]}}, "fermi_level_below_the_valence_band_top_eV": {"300 K": [-0.15, -0.09, -0.03, 0.05], "600 K": [-0.37, -0.25, -0.13, 0.0], "900 K": [-0.6, -0.42, -0.24, -0.06]}, "conductivity_mass_in_electron_masses": {"300 K": [4.1, 4.1, 4.2, 4.3], "600 K": [4.4, 4.4, 4.4, 4.5], "900 K": [4.7, 4.7, 4.7, 4.8]}, "seebeck_mass_in_electron_masses": {"300 K": [7.0, 7.0, 7.2, 8.0], "600 K": [7.2, 7.2, 7.2, 7.1], "900 K": [6.3, 6.3, 6.3, 6.2]}, "highest_power_factor_over_relaxation_time_1e10_W_per_m_K2_s": {"300 K": 21, "600 K": 39, "900 K": 46}, "doping_at_that_power_factor_per_cm3": {"300 K": 1e+21, "600 K": 1e+21, "900 K": 1e+21}, "seebeck_coefficient_at_that_power_factor_microvolt_per_K": {"300 K": 179, "600 K": 247, "900 K": 279}, "gap_of_these_bands_eV": 2.92}, "structure": {"cell": {"a": 5.691, "b": 5.667, "c": 9.826, "beta": 125.28}, "sites": [["Sr", "4e", 0.2454, 0.0191, 0.7489], ["Pd", "2a", 0, 0, 0], ["Zr", "2d", 0.5, 0, 0.5], ["O", "4e", 0.1907, 0.2287, 0.4712], ["O", "4e", 0.2407, 0.7202, 0.4704], ["O", "4e", 0.3012, 0.0067, 0.2453]], "relaxed_in": "r²SCAN", "starting_structure": "a calculated one from the Alexandria database"}, "ground_state": {"method": "r²SCAN", "program": "dft", "energy_above_hull_meV_per_atom": 0, "magnetic_order": "none"}, "notes_on_the_results": {"notes": ["The bands are r²SCAN's, corrected by a fit to HSE06's own levels at 38 k-points. Near the edges the fit misses a point that is left out of it by about 6 meV, on average.", "The bands have a gap of 2.92 eV, against a gap of 1.59 eV in r²SCAN with spin–orbit coupling.", "Within 0.3 eV of their top, the valence bands have maxima at the zone-boundary point k = (0.5, 0.5, −0.5) (one valley), at Γ (one valley, 0.04 eV lower), at the zone-boundary point k = (0.5, 0.5, −0.5) (one valley, 0.05 eV lower), at the zone-boundary point k = (0.5, 0.5, −0.5) (one valley, 0.14 eV lower) and further off at other points. Here k is in the reciprocal axes of the conventional cell. Valleys with a barrier of under 15 meV between them count as one. Where two bands cross, the interpolation can make the crossing look like a valley.", "The sums count the calculated bands' states within 1.2 eV of the band edges, with BoltzTraP2's limit on the Fermi function's argument (fd._FD_XMAX) set to 60. For the second set, our script finds the mean squared velocity at each energy in bins of 0.005 meV, on up to eight randomly shifted k-meshes.", "BoltzTraP2 interpolated the bands from 1,600 k-points that symmetry leaves distinct, and misses further points near the edges by about 1 meV. The crystal's lattice planes lie up to 8.0 Å apart, so each k-point near a band edge was put on a line of 12 across the zone, at right angles to those planes. As a check, the sums were repeated with lines of half as many, and with a Fourier series that is smoother from one line to the next, each time with other random shifts. That changes the given tables of Seebeck coefficients and conductivities by 2% or less, with a coefficient's size taken as at least 86 μV/K and at most 500.", "The highest power factor is sought among the dopings of 10¹⁷ to 10²¹ per cm³ that give the coefficient the carriers' own sign, and leave the Fermi level within 0.5 eV of the gap. At 300, 600 and 900 K it is still rising at one of those limits."]}, "run_times": {"this_property": ["r²SCAN+SOC single point with band energies, 9 runs (20 atoms, 36 k-points): from 15 s (bands at 8 k-points) to 54 s (bands at 68 k-points) on 16 vCPUs (AMD EPYC), summing to 5.6 min.", "Gaussian-process model of a hybrid's correction to the bands, 3 runs: 4 to 5 s each on 4 vCPUs (AMD EPYC), summing to 13 s.", "HSE06+SOC single point with band energies, 3 runs (20 atoms, 18 k-points, light settings): from 75 s (bands at 12 k-points) to 2.0 min (bands at 9 k-points) on 32 vCPUs, summing to 4.6 min.", "r²SCAN+SOC single point with band energies, 13 runs (20 atoms, 36 k-points): from 46 s to 4.3 min (both of those: bands at 86 k-points) on 16 vCPUs (Intel Xeon), summing to 26 min.", "BoltzTraP2, band interpolation and Boltzmann transport, 3 runs (20 atoms, 19 bands): from 31 s (1,600 irreducible k-points) to 43 s (1,300 irreducible k-points) on 4 vCPUs (AMD EPYC), summing to 1.9 min.", "BoltzTraP2, band interpolation and search for valleys (20 atoms, 19 bands, 487 irreducible k-points): 4 s on 4 vCPUs (AMD EPYC).", "Together these used 11 vCPU-hours."]}}